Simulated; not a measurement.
{"formula": "CaEu(OH)2Cl2", "space_group": "P3m1", "property": "magnetic ground state among collinear orders", "method": {"name": "r²SCAN", "program": "dft", "known_error": "On compounds whose moments are Eu's in our tests, it told rightly whether a magnet has a net moment or is an antiferromagnet in 40 of 65, gave a net moment to 25 of the 51 antiferromagnets, and gave moments to all 6 that have no magnetic order. Its competing phases and elements may have used any of our builds. Put on one zero, their energies agreed within 0.13 meV per atom in nine of ten, but about one magnetic run in fifty ended in another state."}, "notes": ["The moments are spins alone, and a site's is that within a sphere whose radius is about 0.4 of its atom's shortest bond.", "r²SCAN can make the volume of a compound of divalent Eu 5% too small.", "r²SCAN puts europium's filled 4f states too high, so the real gap may be much wider than r²SCAN's."], "caution": "Some of these results are doubtful; see the notes after them.", "values": {"magnetic_order": "ferromagnetic", "kind_of_order_is_decided_in_this_method": false, "net_moment_μB_per_formula_unit": 7.0, "magnetisation_T": 0.6, "site_moments_μB": {"Eu": 6.7}, "list_of_orders": [{"order": "parallel spins", "energy_meV_per_magnetic_atom": 0}, {"order": "spins opposed in none of the Eu–Eu pairs at 3.99 Å, none at 6.90 Å and all at 9.82 Å", "energy_meV_per_magnetic_atom": 0.0}, {"order": "spins opposed in 1/3 of the Eu–Eu pairs at 3.99 Å, 2/3 at 6.90 Å and none at 9.82 Å", "energy_meV_per_magnetic_atom": 4.0}, {"order": "spins opposed in 2/3 of the Eu–Eu pairs at 3.99 Å, 1/3 at 6.90 Å and all at 9.82 Å", "energy_meV_per_magnetic_atom": 8.1}]}, "structure": {"cell": {"a": 3.987, "c": 9.823}, "sites": [["Ca", "1a", 0, 0, 0], ["Eu", "1b", "1/3", "2/3", 0.5002], ["O", "1c", "2/3", "1/3", 0.4258], ["O", "1c", "2/3", "1/3", 0.9407], ["H", "1c", "2/3", "1/3", 0.3274], ["H", "1c", "2/3", "1/3", 0.8423], ["Cl", "1a", 0, 0, 0.695], ["Cl", "1b", "1/3", "2/3", 0.1814]], "relaxed_in": "r²SCAN", "starting_structure": "a calculated one from the Open Quantum Materials Database"}, "ground_state": {"method": "r²SCAN", "program": "dft", "energy_above_hull_meV_per_atom": 9}, "notes_on_the_results": {"notes": ["By their coarse meshes of k-points, the list's energies can be several meV off.", "The magnetic order is undecided, since the lowest states are too close to rank with confidence. One of them has opposed spins and no net moment, and the values are for another.", "This is the lowest state found from six collinear starts. The list's distances and energies, per Eu, are from rougher runs with fewer k-points, on the structure relaxed from parallel spins. With the full k-points, and relaxed only where that promised a gain, the best other state lies within 0.1 meV per Eu of it. The gap depends on the order: in r²SCAN and on the same k-points, another state, with opposed spins and no net moment, has a gap that is 0.07 eV wider. The list leaves out further states, from +8.2 up."]}}